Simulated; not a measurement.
{"formula": "Ba3InB9O18", "space_group": "P6_3/m", "property": "point defect", "of": {"defect": "O vacancy", "site": ["O", "12i", 0.1208, 0.6147, 0.5783]}, "method": {"name": "r²SCAN supercell at one k-point, searched from several starting structures in PBEsol, corrected for its size, and set against HSE06's band edges", "program": "VASP 6.6.1, with our DFT code for the band edges and the permittivity, and pydefect 0.10.1 for the correction", "known_error": "Seven anion vacancies' levels were 0.6 eV from measured ones on average; formation energies were 0.5 eV off for Schottky and Frenkel pairs, nearly all in halides, and a like calculation of neutral oxygen vacancies was 0.8 eV off."}, "notes": ["Only the nearest neighbours are listed, so longer bonds may be left out.", "The remaining notes are on the crystal's structure and ground state.", "The gap in r²SCAN is typically 20 to 30% too narrow, by our tests."], "caution": "Some of these results are doubtful; see the notes after them.", "values": {"stable_charges": null, "transition_levels": null, "formation_energy_with_fermi_level_at_valence_band_top_eV": null, "formation_energy_with_fermi_level_in_mid_gap_eV": null}, "structure": {"cell": {"a": 7.169, "c": 16.518}, "sites": [["Ba", "2a", 0, 0, 0.25], ["Ba", "4f", "1/3", "2/3", 0.1276], ["In", "2b", 0, 0, 0], ["B", "6h", 0.4945, 0.1153, 0.25], ["B", "12i", 0.1672, 0.446, 0.5788], ["O", "6h", 0.0839, 0.4155, 0.25], ["O", "6h", 0.4567, 0.2899, 0.25], ["O", "12i", 0.0067, 0.2438, 0.5796], ["O", "12i", 0.1208, 0.6147, 0.5783]], "relaxed_in": "r²SCAN", "starting_structure": "a calculated one from the Materials Project"}, "ground_state": {"method": "r²SCAN", "program": "our DFT code", "energy_above_hull_meV_per_atom": 4, "magnetic_order": "none"}, "notes_on_the_results": {"notes": ["By its imaginary polar vibration the perfect crystal would distort at 0 K, and these numbers are for the undistorted form.", "Charges from +2 to −4 were calculated, in a supercell of 186 atoms whose images lie 12.4 Å apart. There, at one mean-value k-point, away from Γ, VASP relaxed 23 defect structures with PBEsol, and then, with r²SCAN, the best at each charge that the defect held. A relaxation stops, often at its first step in the second functional, once it is predicted to gain under 4 meV more in the first or 8 meV in the second, and that gain is counted. One that runs out of steps may have up to 50 meV left. The size correction (after Kumagai and Oba) uses a static permittivity taken as 8 to 39 by axis. In our DFT code's perturbation theory with r²SCAN a polar vibration is imaginary, at 34i cm⁻¹, so the crystal has no static permittivity of its own, and that vibration is taken as real and very soft. Of three sites it is on the one that is lowest at a charge of +2, by 0.06 and 0.84 eV in PBEsol. Its other charges were started only there, and on another site its levels may differ. Of the four sites that O has, only three were calculated.", "The band edges are HSE06's, by our DFT code, 6.8 eV apart. Aligned by the mean electrostatic potential, HSE06's valence-band top lies 0.85 eV below r²SCAN's, and its conduction-band bottom 0.30 eV above r²SCAN's, whose gap is 5.64 eV with the supercell's settings. Unless it is said below, a deep level stays put while those edges move, so its depth changes by that edge's shift.", "The defect's levels aren't settled, since the perfect crystal itself gains by the distortion that the defect sets off.", "What follows is what came out all the same, and none of it is settled. Started from the distortion around one of the defect's states, the perfect supercell falls by 0.10 eV in PBEsol, and each state's energy may hold a gain of that kind. As the Fermi level rises through the gap, the defect's charge goes from +2 to 0, then −2, then −4. (+2/0) lies 2.98 eV above the valence-band top and 3.80 eV below the conduction-band bottom. It takes more than one electron at once (negative U), and there the charge +1 lies 0.82 eV higher. (0/−2) lies 5.35 eV above the valence-band top and 1.44 eV below the conduction-band bottom. It takes more than one electron at once (negative U), and there the charge −1 lies 0.47 eV higher. (−2/−4) lies 5.62 eV above the valence-band top and 1.16 eV below the conduction-band bottom. It takes more than one electron at once (negative U), and there the charge −3 lies 0.67 eV higher.", "At a charge of +2, one B atom nearby moves 1.1 Å away from the site, and then has 3 O at 1.31 to 1.47 Å. At a charge of 0, its 2 nearest B (at first 1.40 Å away) move about 0.25 Å inwards. At a charge of −2, one O atom nearby moves 1.2 Å, to lie between two empty sites, and then has 1 B at 1.29 Å. At a charge of −4, one O atom nearby moves 1.3 Å, to lie between two empty sites, and then has 1 B at 1.29 Å.", "Formation energy, not settled: 2.69 eV with the Fermi level in mid-gap (−3.28 eV at the valence-band top and −2.52 eV at the conduction-band bottom), under the conditions of growth that favour the defect most, with a chemical potential, counted from the element at 0 K, of −3.17 eV for O, in equilibrium with elemental In, solid BaB₄O₇ from the Materials Project, solid InBO₃ from the Materials Project and solid BaB₂O₄ from our own calculations. Under the conditions that favour it least, it costs 2.07 eV more. Where the energy is below zero, the defect would form until it had moved the Fermi level. These energies put the crystal 4 meV per atom above its competing phases of other formulas, which is within the functional's error, so it is taken as level with them, which narrows the chemical potentials' range or fixes them.", "At a charge of −2 the defect can capture a hole from the valence-band top, which frees 4.88 eV. Its luminescence isn't settled, since its levels aren't, so these numbers are only for information. The atoms then move, by 4.8 amu^½ Å in mass-weighted distance, and give 1.67 eV to phonons, so the emission peaks at 3.20 eV. Of that relaxation, 0.36 eV is the correction for the cell's size, mostly for the ions' polarisation beyond it. The motion and its forces are only those within the cell. By the forces that set off that motion, the phonons' mean energy is 55 meV, and so the Huang–Rhys factor is 30. That makes the band 0.72 eV wide at half its height in the cold, and 0.81 eV at 300 K. The two states' parabolas cross 1.5 eV up, which is the classical barrier to capture without light. Any error in HSE06's gap passes into these energies. This capture is at the level (−1/−2), 4.88 eV above the valence-band top and 1.91 eV below the conduction-band bottom. That isn't among the levels above, since the state at a charge of −1 misses being stable by 0.47 eV where it comes nearest. In that state, with one unpaired electron and 55% of the atoms' spin on one In, its 2 nearest B (at first 1.40 Å away) move by up to 0.5 Å inwards.", "At a charge of −4 the defect has more electrons than its kind usually holds. The extra electrons may be trapped on the host's atoms beside it, and no run shows whether they would be lower if trapped far away."]}, "run_times": {"this_property": ["Our DFT code, r²SCAN single point (62 atoms, 32 k-points): 13 s on 16 vCPUs (AMD EPYC).", "Our DFT code, HSE06 single point with band energies (62 atoms, 18 k-points, bands at 1 k-point): 4.0 min on 32 vCPUs (AMD EPYC).", "Our DFT code, r²SCAN single point with band energies (62 atoms, 32 k-points, bands at 4 k-points): 16 s on 16 vCPUs (AMD EPYC).", "Our DFT code, r²SCAN DFPT Γ-point phonons, permittivity and Born charges with their ground state (62 atoms, 32 k-points, further k-points of its own for the field's response): 6.0 min on 16 vCPUs (AMD EPYC).", "pydefect, finite-size charge corrections, 26 runs: 3 to 6 s each on 4 vCPUs (AMD EPYC), summing to 1.8 min.", "Its runs, timed or not, include those on the perfect crystal, and any on an element, but not those behind its hull of competing phases."]}}